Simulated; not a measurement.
{"formula": "SrCo3(CO3)4", "space_group": "R3", "property": "phonon spectrum", "method": {"name": "harmonic phonons by finite displacements in r²SCAN+U", "program": "The DFT code for the forces and phonopy 4.13 for the interpolation, with our own scripts for the force constants and sums", "known_error": "In our tests of r²SCAN on magnetic insulators, mostly with a U, the highest optical frequency at Γ, without any longitudinal shift, was typically 1% from the measured one and at worst 35% (17 crystals), and the entropy, which lacks the spins' part, up to 22% too low (4)."}, "notes": ["The force constants are from frozen waves at 8 distinct wavevectors, on a superlattice that is at least 12 Å across.", "Its magnetic state has less symmetry than its space group, as has any distortion that comes with it, which can split modes, and where it makes two kinds of one named point, the softer is listed.", "The LO–TO splitting is from Born charges and ε∞ found by perturbation theory with PBEsol+U, on the crystal as relaxed in PBEsol+U, with a U of 3.32 eV on Co, so the longitudinal modes and the highest frequency are less sure than the rest.", "The optical frequencies at Γ are without the shift of the longitudinal modes.", "The sums over the modes are given whether or not the crystal survives to each temperature, and leave out anharmonicity, thermal expansion and the spins' part.", "The forces are those of its calculated ferrimagnetic order at 0 K.", "An instability between the calculated wavevectors could be missed, as could a weak one to a uniform strain.", "The Debye temperature is that of a Debye spectrum with the same mean frequency, and can lie far from the usual one, which rests on the sound waves.", "The dispersion's lines are in the reciprocal axes of the conventional cell, and run from Γ up to the wave that doubles the primitive cell. A point with * is interpolated, which is least sure for the lowest branches, and can make a real mode imaginary. At ζ = 0 the longitudinal modes have their shift for that direction. The moments make some equivalent directions unlike. Each line is only one of those, and its indices don't say which.", "Wavevectors q are in the reciprocal axes of the conventional cell. After ≡ comes the shortest equivalent one.", "The remaining notes are on the crystal's structure and ground state.", "In our tests on oxides, the gap in r²SCAN with a U missed measured ones by 0.5 eV on average, and was about as often too wide as too narrow.", "r²SCAN+U can choose the wrong magnetic order, or give one to a crystal that really has none.", "With a U, an order of the d orbitals can distort a crystal far more than it really does."], "caution": "Some of these results are doubtful; see the notes after them.", "values": {"has_imaginary_modes": false, "highest_frequency_cm-1": 1597, "optical_frequencies_at_gamma_cm-1": [24, 76, 76, 120, 121, 123, 141, 146, 147, 147, 174, 187, 187, 194, 194, 203, 216, 217, 234, 252, 252, 284, 290, 290, 297, 319, 319, 334, 343, 343, 357, 357, 384, 687, 687, 704, 704, 706, 720, 735, 735, 836, 850, 850, 861, 1089, 1106, 1106, 1116, 1392, 1392, 1405, 1407, 1418, 1482, 1509, 1509], "highest_longitudinal_frequency_at_gamma_cm-1": 1594, "frequencies_at_zone_boundary_cm-1": {"q = (1/2, 0, 1/2)": [38, 66, 85, 89, 93, 111, 128, 141, 142, 149, 153, 167, 172, 174, 186, 189, 195, 201, 211, 217, 221, 227, 248, 253, 270, 287, 289, 294, 302, 331, 335, 341, 346, 350, 373, 380, 689, 693, 699, 704, 704, 726, 732, 736, 843, 845, 854, 863, 1090, 1107, 1110, 1112, 1392, 1397, 1399, 1430, 1434, 1497, 1513, 1553], "q = (0, 1/2, 1) ≡ (1/2, 1/2, 0)": [45, 56, 96, 108, 117, 122, 131, 144, 146, 150, 163, 168, 174, 190, 194, 197, 205, 208, 213, 221, 226, 233, 243, 254, 261, 267, 289, 300, 312, 315, 320, 337, 343, 355, 356, 387, 690, 695, 697, 702, 706, 731, 732, 734, 837, 850, 854, 862, 1093, 1108, 1109, 1111, 1363, 1373, 1395, 1433, 1477, 1478, 1518, 1597], "q = (0, 0, 3/2) ≡ (0, 1, 1/2)": [96, 97, 97, 111, 111, 121, 123, 123, 150, 150, 160, 173, 173, 174, 203, 203, 211, 214, 215, 233, 241, 252, 252, 254, 264, 264, 265, 312, 312, 319, 319, 319, 322, 370, 370, 371, 689, 689, 698, 709, 709, 730, 734, 734, 842, 842, 856, 861, 1093, 1109, 1109, 1111, 1357, 1362, 1363, 1442, 1443, 1544, 1545, 1562]}, "dispersion_cm-1": {"(ζ, 0, 0)": {"ζ = 0": [0, 0, 0, 24, 76, 79, 121, 121, 123, 141, 147, 147, 147, 174, 187, 191, 194, 202, 203, 217, 227, 234, 252, 266, 284, 290, 291, 297, 319, 334, 339, 343, 346, 357, 384, 385, 687, 687, 704, 704, 706, 720, 735, 736, 836, 850, 851, 861, 1089, 1106, 1107, 1116, 1392, 1405, 1407, 1418, 1453, 1482, 1509, 1594], "ζ = 3/4*": [43, 73, 94, 105, 114, 117, 123, 135, 149, 155, 161, 171, 184, 186, 192, 196, 205, 207, 214, 221, 227, 233, 241, 251, 264, 268, 274, 308, 313, 315, 323, 335, 343, 348, 369, 387, 686, 692, 700, 705, 708, 728, 733, 736, 837, 850, 853, 862, 1092, 1107, 1110, 1112, 1366, 1376, 1383, 1441, 1458, 1485, 1538, 1586], "ζ = 3/2": [45, 55, 97, 108, 117, 122, 131, 144, 147, 150, 163, 168, 173, 190, 194, 198, 205, 208, 213, 221, 226, 232, 243, 254, 261, 267, 289, 300, 312, 315, 321, 337, 343, 355, 356, 387, 690, 695, 697, 702, 706, 731, 732, 734, 837, 850, 853, 862, 1093, 1108, 1109, 1111, 1362, 1374, 1397, 1433, 1477, 1477, 1518, 1596]}, "(ζ, ζ, 0)": {"ζ = 0": [0, 0, 0, 24, 76, 79, 120, 121, 123, 141, 146, 147, 147, 174, 187, 191, 194, 202, 203, 217, 227, 234, 252, 266, 284, 290, 291, 297, 319, 334, 339, 343, 346, 357, 384, 386, 687, 687, 704, 704, 706, 720, 735, 736, 836, 850, 851, 861, 1089, 1105, 1107, 1116, 1392, 1405, 1407, 1418, 1453, 1482, 1509, 1593], "ζ = 1/3*": [34, 56, 83, 100, 107, 122, 127, 137, 144, 151, 159, 162, 174, 182, 185, 198, 202, 206, 212, 220, 227, 231, 238, 254, 267, 274, 290, 300, 313, 321, 324, 342, 345, 354, 360, 387, 691, 693, 700, 702, 705, 728, 732, 734, 837, 850, 853, 861, 1091, 1108, 1109, 1113, 1374, 1379, 1397, 1430, 1472, 1479, 1516, 1596], "ζ = 1/2": [45, 56, 96, 108, 117, 122, 131, 144, 146, 150, 163, 168, 174, 190, 194, 197, 205, 208, 213, 221, 226, 233, 243, 254, 261, 267, 289, 300, 312, 315, 320, 337, 343, 355, 356, 387, 690, 695, 697, 702, 706, 731, 732, 734, 837, 850, 854, 862, 1093, 1108, 1109, 1111, 1363, 1373, 1395, 1433, 1477, 1478, 1518, 1597]}, "(0, 0, ζ)": {"ζ = 0": [0, 0, 0, 51, 76, 76, 120, 121, 126, 144, 146, 147, 167, 174, 187, 187, 194, 195, 210, 216, 217, 234, 252, 252, 284, 290, 290, 305, 319, 319, 343, 343, 357, 357, 384, 386, 687, 687, 704, 704, 706, 720, 735, 735, 845, 850, 850, 865, 1089, 1105, 1106, 1116, 1392, 1393, 1405, 1407, 1418, 1488, 1509, 1509], "ζ = 3/4*": [54, 75, 90, 98, 107, 124, 128, 134, 142, 148, 158, 160, 168, 189, 190, 192, 204, 206, 210, 217, 222, 225, 240, 251, 265, 270, 277, 304, 309, 316, 329, 341, 345, 356, 378, 385, 683, 690, 702, 706, 707, 726, 735, 735, 839, 852, 853, 865, 1092, 1107, 1108, 1114, 1368, 1386, 1386, 1435, 1453, 1477, 1536, 1565], "ζ = 3/2": [96, 97, 97, 111, 111, 121, 123, 123, 150, 150, 160, 173, 173, 174, 203, 203, 211, 214, 215, 233, 241, 252, 252, 254, 264, 264, 265, 312, 312, 319, 319, 319, 322, 370, 370, 371, 689, 689, 698, 709, 709, 730, 734, 734, 842, 842, 856, 861, 1093, 1109, 1109, 1111, 1357, 1362, 1363, 1442, 1443, 1544, 1545, 1562]}}, "density_of_states": {"bin_width_cm-1": 100, "percent_of_modes": [6, 21, 19, 14, 0, 0, 4, 9, 7, 0, 2, 5, 0, 4, 5, 4]}, "mean_frequency_cm-1": 549, "mean_frequency_by_element_cm-1": {"Sr": 142, "Co": 196, "C": 1008, "O": 518}, "debye_temperature_of_the_mean_frequency_K": 1053, "widest_gap_cm-1": 295, "branch_groups": [{"branches": 36, "range_cm-1": [0, 388], "kinetic_energy_percent": {"O": 60, "Co": 25}}, {"branches": 5, "range_cm-1": [683, 709], "kinetic_energy_percent": {"O": 92}}, {"branches": 3, "range_cm-1": [720, 736], "kinetic_energy_percent": {"O": 90}}, {"branches": 4, "range_cm-1": [836, 866], "kinetic_energy_percent": {"C": 76, "O": 24}}, {"branches": 1, "range_cm-1": [1089, 1093], "kinetic_energy_percent": {"O": 100}}, {"branches": 3, "range_cm-1": [1105, 1116], "kinetic_energy_percent": {"O": 99}}, {"branches": 8, "range_cm-1": [1357, 1597], "kinetic_energy_percent": {"C": 73, "O": 27}}], "zero_point_energy_meV_per_atom": 102.1, "vibrational_free_energy_meV_per_atom": {"50 K": 102, "100 K": 100, "200 K": 92, "298 K": 77, "600 K": 1, "1000 K": -149}, "vibrational_entropy_J_per_K_mol_atoms": {"50 K": 1.3, "100 K": 4.7, "200 K": 11.7, "298 K": 17.4, "600 K": 30.2, "1000 K": 41.4}, "isochoric_heat_capacity_J_per_K_mol_atoms": {"50 K": 2.8, "100 K": 7.5, "200 K": 12.8, "298 K": 15.7, "600 K": 20.7, "1000 K": 23.0}, "isochoric_specific_heat_at_298_K_J_per_g_K": 0.623, "mean_on_site_force_constant_N_per_m": {"Sr": 144, "Co": 161, "C": 884, "O": 399}, "rms_displacement_along_one_axis_at_298_K_Å": {"Sr": 0.101, "Co": 0.085, "C": 0.086, "O": 0.113}, "rms_displacement_along_one_axis_at_0_K_Å": {"Sr": 0.043, "Co": 0.043, "C": 0.051, "O": 0.062}, "rms_displacement_by_axis_at_298_K_Å": {"Sr": {"c": 0.1, "perpendicular to c": 0.102}, "Co": {"c": 0.091, "perpendicular to c": 0.081}, "C": {"c": 0.095, "perpendicular to c": 0.081}, "O": {"c": 0.128, "perpendicular to c": 0.104}}}, "structure": {"cell": {"a": 9.615, "c": 7.966}, "sites": [["Sr", "3a", 0, 0, 0], ["Co", "9b", 0.0016, 0.5451, 0.0021], ["C", "3a", 0, 0, 0.5004], ["C", "9b", 0.0005, 0.4533, 0.502], ["O", "9b", 0.0017, 0.589, 0.5048], ["O", "9b", 0.0098, 0.21, 0.1881], ["O", "9b", 0.1329, 0.4552, 0.4801], ["O", "9b", 0.1359, 0.1321, 0.5001]], "relaxed_in": "r²SCAN+U (U = 2.3 eV on Co)", "starting_structure": "a calculated one from the Alexandria database"}, "ground_state": {"method": "r²SCAN+U", "program": "dft", "energy_above_hull_meV_per_atom": 34, "magnetic_order": "ferrimagnetic", "kind_of_order_is_decided_in_this_method": false}, "notes_on_the_results": {"notes": ["The zone's boundary is listed only where a wave doubles the cell. The softest mode there has 41% of its kinetic energy on Sr, 35% on O and 20% on Co. Sr moves furthest.", "Its d or f orbitals are ordered, and how its modes split depends on which of their states the search found.", "The remaining notes are on the crystal's structure and ground state.", "The crystal's structure is within 0.1 Å of space group R32.", "The crystal's relaxation began in space group R32 with 20 atoms in the primitive cell, and didn't keep that symmetry.", "The magnetic order is undecided, since the lowest states are too close to rank with confidence.", "The gap depends on the order: in r²SCAN+U and on the same k-points, another state, with opposed spins and no net moment, has a gap that is 0.12 eV wider."]}, "run_times": {"this_property": ["r²SCAN+U single point, 541 runs (spin-polarised): from 33 s (20 atoms, 128 k-points) to 2.4 min (40 atoms, 4×4×4 k-mesh) on 16 vCPUs (AMD EPYC), summing to 12 h.", "PBEsol+U single point, 4 runs (20 atoms, spin-polarised): from 13 s (3×3×3 k-mesh, light settings) to 38 s (48 k-points) on 4 vCPUs (AMD EPYC), summing to 98 s.", "PBEsol+U search for the lowest filling of the orbitals, 2 runs (20 atoms, 18 k-points, spin-polarised, light settings): 21 s to 2.1 min each on 4 vCPUs (AMD EPYC).", "PBEsol+U relaxation, 2 runs (20 atoms, spin-polarised): 36 s (48 k-points, 9 steps) and 48 s (210 k-points, 2 steps) on 16 vCPUs (AMD EPYC).", "PBEsol+U single point with band energies, 3 runs (20 atoms, 210 k-points, spin-polarised): from 35 s (bands at 30 k-points) to 60 s (bands at 181 k-points) on 16 vCPUs (AMD EPYC), summing to 2.3 min.", "PBEsol+U DFPT permittivity and Born charges with their ground state (20 atoms, 96 k-points, spin-polarised): 10 min on 16 vCPUs (AMD EPYC).", "phonopy, phonon spectrum and thermal properties from given force constants (20 atoms): 10 s on 4 vCPUs (AMD EPYC).", "phonopy, phonon density of states from given force constants (20 atoms): 5 s on 4 vCPUs (AMD EPYC).", "phonopy, phonon dispersion from given force constants (20 atoms): 2 s on 4 vCPUs (AMD EPYC).", "Together these used 195 vCPU-hours."]}}